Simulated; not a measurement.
{"formula": "ZnGeN2", "space_group": "Pna2_1", "property": "relaxed structure and ground state", "method": {"name": "SCAN", "program": "VASP 6.6.1", "in_general": "The crystal is relaxed with density functional theory in VASP, a plane-wave PAW code, using SCAN, a meta-GGA functional, with spin. DFT starts from a learned potential's guess (PET-MAD or PET-OMat) where that lies near the starting structure, and from the starting structure too where the guess goes far. A few collinear magnetic orders are tried wherever a moment survives, and the relaxation keeps the starting symmetry unless such an order lowers it. All this is at 0 K, for perfectly ordered crystals, without zero-point energy, spin–orbit coupling, a Hubbard U or long-range dispersion forces. VASP gives the energies, forces and stresses, and our own optimiser moves the atoms and the cell, with the stress corrected for the finite cutoff."}, "structure": {"cell": {"a": 5.446, "b": 6.419, "c": 5.187}, "sites": [["Zn", "4a", 0.084, 0.1245, 0], ["Ge", "4a", 0.0768, 0.6255, 0.0006], ["N", "4a", 0.0666, 0.6107, 0.3599], ["N", "4a", 0.0974, 0.1396, 0.392]], "relaxed_in": "SCAN", "starting_structure": "a measured one from the Crystallography Open Database", "before_relaxation": {"space_group": "Pna2_1", "cell": {"a": 5.454, "b": 6.441, "c": 5.194}, "sites": [["Zn", "4a", 0.083, 0.12, 0], ["Ge", "4a", 0.083, 0.625, 0], ["N", "4a", 0.07, 0.615, 0.365], ["N", "4a", 0.095, 0.14, 0.385]]}}, "values": {"volume_Å3_per_atom": 11.33, "density_g_per_cm3": 6.08, "formation_energy_eV_per_atom": -0.3, "band_gap_eV": 2.14, "least_direct_gap_eV": 2.14, "magnetic_order": "none"}, "measured": ["Measured at an unlisted temperature: a = 5.454 Å, b = 6.441 Å and c = 5.194 Å (Wintenberger et al., Materials Research Bulletin 8, 1049, 1973; COD 1528213). The relaxed volume is 0.6% smaller. In the measured cell, the relaxed fractional coordinates put every atom within 0.05 Å of its measured place."], "notes_on_the_results": {"notes": ["Relaxed ZnGeN₂: space group Pna2_1, 16 atoms in the primitive cell, 11.33 Å³ per atom, 6.08 g/cm³", "Neighbours: Zn has 4 N (1 at 2.02 and 3 at 2.04 Å) [ZnN₄ tetrahedron, angles 107 to 114°]. Ge has 4 N (2 at 1.86 and 2 at 1.87 Å) [GeN₄ tetrahedron]. N1 has 2 Ge at 1.86 and 1.87 Å and 2 Zn at 2.02 and 2.04 Å. N2 has 2 Ge at 1.86 and 1.87 Å and 2 Zn at 2.04 Å. The shortest Zn–Ge distance is 3.13 Å, Ge–Ge 3.16 Å and Zn–Zn 3.16 Å.", "Formation energy: −0.300 eV per atom, from hcp Zn (space group P6_3/mmc), Ge (space group Fd-3m) and N₂ molecules.", "Magnetism: no moments survive from a start with parallel spins.", "Band gap (SCAN): 2.14 eV, direct, at Γ."]}, "run_times": {"this_calculation": ["VASP, SCAN single point (16 atoms, 36 k-points, spin-polarised, light settings): 4.4 min on 4 vCPUs (Intel Xeon).", "VASP, SCAN single point (16 atoms, 120 k-points): 2.6 min on 16 vCPUs (Intel Xeon).", "The learned potential PET-OMat, finite-difference Hessian to precondition DFT's relaxation (16 atoms): 10 s on 4 vCPUs (Intel Xeon).", "VASP, SCAN relaxation (16 atoms, 36 k-points, 6 steps): 6.0 min on 16 vCPUs (Intel Xeon).", "VASP, SCAN single point with band energies (16 atoms, 54 k-points, bands at 97 k-points): 6.3 min on 16 vCPUs (AMD EPYC).", "Together these used 4.3 vCPU-hours."]}}